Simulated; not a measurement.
{"series": "Ions by the loss of X from SiHBrX, in the gas", "what_changes": "the ligand X", "about": "These values are gathered from the members' own records, and the series may have further members that aren't given here. A pair of members is compared in the methods that have both. The methods disagree on it if two put it in opposite orders, each by more than any stated margin, and it's otherwise too close to tell if one is within that margin. Signs are counted likewise. A percentage is null where the mean size is within the margin. Agreement between methods doesn't show that they're right.", "quantities": [{"quantity": "the threshold at 0 K of dissociative attachment, with the electron on what is lost, in eV", "methods_and_checks": ["A threshold is the least energy that an electron has to bring for the parts at rest, with no barrier or resonance calculated, and a negative one means that the step gives out energy. Single points in PySCF, in a triple-zeta basis with diffuse functions (quadruple zeta for CCSD(T)), on ωB97X-D3(BJ) structures, with a shared spin–orbit shift and, unless the value is vertical, zero-point energy. A member may never have been made. Each ion has the lowest form that any start reached. Other isomers weren't searched for, and may lie lower. Thresholds of attachment aren't checked against measurements."], "members": [{"member": "e⁻ + SiHFBr → SiHBr + F⁻ (X = F)", "ωB97M-V": 1.61, "PBE0-D3(BJ)": 1.88, "r²SCAN-D4": 2.06, "B2GP-PLYP-D3(BJ)": 1.76, "CCSD(T)": 1.71}, {"member": "e⁻ + SiHClBr → SiHBr + Cl⁻ (X = Cl)", "ωB97M-V": -0.35, "PBE0-D3(BJ)": -0.02, "r²SCAN-D4": 0.08, "B2GP-PLYP-D3(BJ)": -0.16, "CCSD(T)": -0.26}, {"member": "e⁻ + SiHBrI → SiHBr + I⁻ (X = I)", "ωB97M-V": -1.22, "PBE0-D3(BJ)": -0.83, "r²SCAN-D4": -0.77, "B2GP-PLYP-D3(BJ)": -0.95, "CCSD(T)": -1.14}], "agreement": {"margin": 0.05, "all methods": {"on_each_member's_sign": {"agree": 2, "disagree": 1}, "on_each_pair's_order": {"agree": 3, "disagree": 0}}, "PBE0-D3(BJ) against ωB97M-V": {"on_each_member's_sign": {"agree": 2, "disagree": 0, "too_close_to_tell": 1}, "on_each_pair's_order": {"agree": 3, "disagree": 0}, "mean_difference": 0.33, "mean_absolute_difference_as_percent_of_the_mean_size": 31.1, "mean_absolute_difference_in_changes_between_members_as_percent_of_their_mean_size": 4.2}, "r²SCAN-D4 against ωB97M-V": {"on_each_member's_sign": {"agree": 2, "disagree": 1}, "on_each_pair's_order": {"agree": 3, "disagree": 0}, "mean_difference": 0.443, "mean_absolute_difference_as_percent_of_the_mean_size": 41.8, "mean_absolute_difference_in_changes_between_members_as_percent_of_their_mean_size": 0.7}, "B2GP-PLYP-D3(BJ) against ωB97M-V": {"on_each_member's_sign": {"agree": 3, "disagree": 0}, "on_each_pair's_order": {"agree": 3, "disagree": 0}, "mean_difference": 0.203, "mean_absolute_difference_as_percent_of_the_mean_size": 19.2, "mean_absolute_difference_in_changes_between_members_as_percent_of_their_mean_size": 4.2}, "CCSD(T) against ωB97M-V": {"on_each_member's_sign": {"agree": 3, "disagree": 0}, "on_each_pair's_order": {"agree": 3, "disagree": 0}, "mean_difference": 0.09, "mean_absolute_difference_as_percent_of_the_mean_size": 8.5, "mean_absolute_difference_in_changes_between_members_as_percent_of_their_mean_size": 0.7}}}, {"quantity": "the threshold at 0 K of dissociative ionisation, in eV", "methods_and_checks": ["A threshold is the least energy that an electron has to bring for the parts at rest, with no barrier or resonance calculated, and a negative one means that the step gives out energy. Single points in PySCF, in a triple-zeta basis with diffuse functions (quadruple zeta for CCSD(T)), on ωB97X-D3(BJ) structures, with a shared spin–orbit shift and, unless the value is vertical, zero-point energy. A member may never have been made. Each ion has the lowest form that any start reached. Other isomers weren't searched for, and may lie lower. The check that follows covers only the members that are marked as within it. On 16 measured thresholds of dissociative ionisation (of halomethanes, three hydrides and three carbonyls), ωB97M-V is off by a mean of 0.25 eV (2.1%), which passes the limit of 3% that was set beforehand, as do its trends."], "members": [{"member": "e⁻ + SiHFBr → SiHBr⁺ + F + 2 e⁻ (X = F)", "ωB97M-V": 13.96, "PBE0-D3(BJ)": 13.96, "r²SCAN-D4": 14.11, "B2GP-PLYP-D3(BJ)": 13.99, "CCSD(T)": 14.09}, {"member": "e⁻ + SiHClBr → SiHBr⁺ + Cl + 2 e⁻ (X = Cl)", "ωB97M-V": 12.24, "PBE0-D3(BJ)": 12.37, "r²SCAN-D4": 12.41, "B2GP-PLYP-D3(BJ)": 12.22, "CCSD(T)": 12.3}, {"member": "e⁻ + SiHBrI → SiHBr⁺ + I + 2 e⁻ (X = I)", "ωB97M-V": 10.72, "PBE0-D3(BJ)": 11.0, "r²SCAN-D4": 10.99, "B2GP-PLYP-D3(BJ)": 10.84, "CCSD(T)": 10.84}], "agreement": {"margin": 0.05, "all methods": {"on_each_member's_sign": {"agree": 3, "disagree": 0}, "on_each_pair's_order": {"agree": 3, "disagree": 0}}, "PBE0-D3(BJ) against ωB97M-V": {"on_each_member's_sign": {"agree": 3, "disagree": 0}, "on_each_pair's_order": {"agree": 3, "disagree": 0}, "mean_difference": 0.137, "mean_absolute_difference_as_percent_of_the_mean_size": 1.1, "mean_absolute_difference_in_changes_between_members_as_percent_of_their_mean_size": 8.6}, "r²SCAN-D4 against ωB97M-V": {"on_each_member's_sign": {"agree": 3, "disagree": 0}, "on_each_pair's_order": {"agree": 3, "disagree": 0}, "mean_difference": 0.197, "mean_absolute_difference_as_percent_of_the_mean_size": 1.6, "mean_absolute_difference_in_changes_between_members_as_percent_of_their_mean_size": 3.7}, "B2GP-PLYP-D3(BJ) against ωB97M-V": {"on_each_member's_sign": {"agree": 3, "disagree": 0}, "on_each_pair's_order": {"agree": 3, "disagree": 0}, "mean_difference": 0.0433, "mean_absolute_difference_as_percent_of_the_mean_size": 0.5, "mean_absolute_difference_in_changes_between_members_as_percent_of_their_mean_size": 4.3}, "CCSD(T) against ωB97M-V": {"on_each_member's_sign": {"agree": 3, "disagree": 0}, "on_each_pair's_order": {"agree": 3, "disagree": 0}, "mean_difference": 0.103, "mean_absolute_difference_as_percent_of_the_mean_size": 0.8, "mean_absolute_difference_in_changes_between_members_as_percent_of_their_mean_size": 2.2}}}, {"quantity": "the threshold at 0 K of dissociative attachment, with the electron on what remains, in eV", "methods_and_checks": ["A threshold is the least energy that an electron has to bring for the parts at rest, with no barrier or resonance calculated, and a negative one means that the step gives out energy. Single points in PySCF, in a triple-zeta basis with diffuse functions (quadruple zeta for CCSD(T)), on ωB97X-D3(BJ) structures, with a shared spin–orbit shift and, unless the value is vertical, zero-point energy. A member may never have been made. Each ion has the lowest form that any start reached. Other isomers weren't searched for, and may lie lower. Thresholds of attachment aren't checked against measurements."], "members": [{"member": "e⁻ + SiHFBr → SiHBr⁻ + F (X = F)", "ωB97M-V": 3.75, "PBE0-D3(BJ)": 3.68, "r²SCAN-D4": 3.85, "B2GP-PLYP-D3(BJ)": 3.85, "CCSD(T)": 3.77}, {"member": "e⁻ + SiHClBr → SiHBr⁻ + Cl (X = Cl)", "ωB97M-V": 2.04, "PBE0-D3(BJ)": 2.08, "r²SCAN-D4": 2.15, "B2GP-PLYP-D3(BJ)": 2.08, "CCSD(T)": 1.97}, {"member": "e⁻ + SiHBrI → SiHBr⁻ + I (X = I)", "ωB97M-V": 0.51, "PBE0-D3(BJ)": 0.72, "r²SCAN-D4": 0.73, "B2GP-PLYP-D3(BJ)": 0.7, "CCSD(T)": 0.51}], "agreement": {"margin": 0.05, "all methods": {"on_each_member's_sign": {"agree": 3, "disagree": 0}, "on_each_pair's_order": {"agree": 3, "disagree": 0}}, "PBE0-D3(BJ) against ωB97M-V": {"on_each_member's_sign": {"agree": 3, "disagree": 0}, "on_each_pair's_order": {"agree": 3, "disagree": 0}, "mean_difference": 0.06, "mean_absolute_difference_as_percent_of_the_mean_size": 5.1, "mean_absolute_difference_in_changes_between_members_as_percent_of_their_mean_size": 8.6}, "r²SCAN-D4 against ωB97M-V": {"on_each_member's_sign": {"agree": 3, "disagree": 0}, "on_each_pair's_order": {"agree": 3, "disagree": 0}, "mean_difference": 0.143, "mean_absolute_difference_as_percent_of_the_mean_size": 6.8, "mean_absolute_difference_in_changes_between_members_as_percent_of_their_mean_size": 3.7}, "B2GP-PLYP-D3(BJ) against ωB97M-V": {"on_each_member's_sign": {"agree": 3, "disagree": 0}, "on_each_pair's_order": {"agree": 3, "disagree": 0}, "mean_difference": 0.11, "mean_absolute_difference_as_percent_of_the_mean_size": 5.2, "mean_absolute_difference_in_changes_between_members_as_percent_of_their_mean_size": 4.6}, "CCSD(T) against ωB97M-V": {"on_each_member's_sign": {"agree": 3, "disagree": 0}, "on_each_pair's_order": {"agree": 3, "disagree": 0}, "mean_difference": -0.0167, "mean_absolute_difference_as_percent_of_the_mean_size": 1.4, "mean_absolute_difference_in_changes_between_members_as_percent_of_their_mean_size": 2.8}}}]}